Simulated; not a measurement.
{"formula": "Ti8ON7", "space_group": "Fm-3m", "property": "dilute substitutional solute", "of": {"solute": "Au"}, "method": {"name": "r²SCAN supercell, relaxed in a fixed cell and corrected for its strain", "program": "dft", "known_error": "In pure non-magnetic metals, plain r²SCAN missed 22 measured heats of solution by 0.13 eV on average and up to 0.5, 32 changes of volume by 0.6 Å³ and up to 3.8, with transition metals' the worst, and 18 bindings with a vacancy by 0.07 eV and up to 0.2, and all three heats at saturation were 0.3 to 0.7 eV too high; no compound was checked."}, "notes": ["One atom of Au took the place of one of N or O or Ti in a supercell of 96 atoms that repeats every 10.4 Å, and the atoms were relaxed in the fixed cell. Each of five unlike sites was calculated.", "No site between the atoms was calculated. Each relaxation kept its starting symmetry, so a lower form with less would have been missed. Zero-point motion and the entropy of vibrations are left out.", "An element's sites are numbered in the order in which the structure lists them."], "caution": "Some of these results are doubtful; see the notes after them.", "values": {"replaces": "N", "site": ["N", "24d", 0, 0.25, 0.25], "heat_of_solution_from_its_element_eV": 5.34, "chemical_potential_of_the_replaced_atom_for_that_heat_from_its_element_eV": -2.92, "heat_of_solution_at_saturation_eV": 5.58, "change_of_volume_Å3_per_solute_atom": 16.3}, "structure": {"cell": {"a": 8.483}, "sites": [["Ti", "8c", 0.25, 0.25, 0.25], ["Ti", "24e", 0.2612, 0, 0], ["O", "4a", 0, 0, 0], ["N", "4b", 0.5, 0.5, 0.5], ["N", "24d", 0, 0.25, 0.25]], "relaxed_in": "r²SCAN", "starting_structure": "an ordered model of a disordered alloy, made by putting other elements into a structure from the Materials Project or the Crystallography Open Database and relaxing it with the learned potential PET-OMat"}, "ground_state": {"method": "r²SCAN", "program": "dft", "energy_above_hull_meV_per_atom": 2, "magnetic_order": "none"}, "notes_on_the_results": {"notes": ["Its heat of solution on N2 is 5.34 eV, counted from fcc Au (space group Fm-3m). That is for the growth of the host that favours the solute most, with a chemical potential, counted from the element at 0 K, of −2.92 eV for N, in equilibrium with solid TiO from the Materials Project and solid Ti₆N₅ from Alexandria. It would be 5.41 eV on O, 6.80 eV on Ti2, 7.09 eV on N1 and 7.19 eV on Ti1, in the growth that favours each. So those differences aren't site preferences. In a growth in which the host is poorest in N, the Au prefers the site of N2 to that of O by 0.07 eV. In a growth in which the host is poorest in O, the Au prefers the site of N2 to that of O by 0.07 eV. In a growth in which the host is poorest in Ti, the Au prefers the site of N2 to that of O by 0.07 eV. At saturation the heat on N2 is 5.58 eV, with chemical potentials, counted from the elements at 0 K, of −0.24 eV for Au and −2.92 eV for N, in equilibrium with solid TiO from the Materials Project, solid TiAu₂ from the Materials Project and solid Ti₆N₅ from Alexandria. That heat depends on how stable solid Ti₆N₅ really is, for which only a predicted structure was used. The higher that is, the less dissolves.", "Relaxing moves the nearest atoms: 6 Ti by 0.28 Å outwards on average. By the cell's stress and the host's bulk modulus, each atom of Au would swell the crystal by 16.3 Å³, or 171% of a mean atom's volume. For the fixed cell's strain, 0.17 eV has been taken off its energy there. For so large a misfit, larger cells changed the heats by up to 0.2 eV in our tests. No moment was put on the solute."]}, "run_times": {"this_property": ["Choice of a supercell: 2 s on 16 vCPUs (AMD EPYC).", "r²SCAN single point, 3 runs (16 atoms, 1,080 k-points): 71 to 91 s each on 4 vCPUs (AMD EPYC), summing to 4.1 min.", "r²SCAN single point, 10 runs (96 atoms): from 74 s (3×3×3 k-mesh, spin-polarised) to 6.5 min (180 k-points) on 16 vCPUs (AMD EPYC), summing to 29 min.", "r²SCAN relaxation in a fixed cell, 10 runs (96 atoms, 3×3×3 k-mesh): from 53 s (5 steps) to 3.1 min (8 steps) on 16 vCPUs (AMD EPYC), summing to 16 min.", "Together these used 12 vCPU-hours.", "Its runs, timed or not, include those on the perfect crystal, but not any shared ones behind its elements' energies and its competing phases."]}}